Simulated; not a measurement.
{"formula": "Tl2NbBr4F2", "space_group": "I4/mmm", "property": "altermagnetism and spin splitting", "method": {"name": "r²SCAN+rVV10", "program": "dft", "known_error": "Its classing of a given order agreed with a second analysis for all 137 antiferromagnets in our tests, so it is as sure as the calculated order and structure."}, "notes": ["In the calculated order, spins are opposed in half of the Nb–Nb pairs at 6.81 Å and in all at 7.56 Å. The real crystal's pattern can be another.", "The values leave out spin–orbit coupling.", "The remaining notes are on the crystal's structure and ground state.", "Without a U, the gap in r²SCAN+rVV10 of a compound with moments on an open d shell can be several times too narrow.", "r²SCAN+rVV10 can choose the wrong magnetic order, or give one to a crystal that really has none."], "values": {"is_altermagnet": false, "largest_spin_moment_within_a_sphere_μB": 0.39}, "structure": {"cell": {"a": 7.561, "c": 8.427}, "sites": [["Tl", "4d", 0, 0.5, 0.25], ["Nb", "2a", 0, 0, 0], ["Br", "8h", 0.2455, 0.2455, 0], ["F", "4e", 0, 0, 0.224]], "relaxed_in": "r²SCAN+rVV10", "starting_structure": "a calculated one, made by putting other elements into a structure from the Materials Project or the Crystallography Open Database and relaxing it with the learned potential PET-OMat"}, "ground_state": {"method": "r²SCAN+rVV10", "program": "dft", "energy_above_hull_meV_per_atom": 0, "magnetic_order": "antiferromagnetic"}, "notes_on_the_results": {"notes": ["It isn't an altermagnet, since a translation takes one spin's atoms to the other's, which makes the two spins' bands the same at every k-point. None of the orders that were searched is one.", "The remaining notes are on the crystal's structure and ground state.", "The crystal's relaxation began in space group C2/m with 9 atoms in the primitive cell, and ended within 0.03 Å of the higher symmetry of space group I4/mmm."]}}